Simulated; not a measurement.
{"molecule": "Ru(CO)4(OH2)", "what": "How aquatetracarbonylruthenium ionises, takes up an electron and breaks into ions, in the gas", "formula": "C4H2O5Ru", "ligands": {"CO": "carbonyl", "OH2": "aqua"}, "about": "Each species is calculated as one molecule in vacuum, in its lowest form found. Molecules are chosen to fill series, and some have never been made.", "series": ["The ions of M(CO)4(OH2), in the gas", "The ions of Ru(CO)4L (L neutral), in the gas", "Ions by the loss of CO from M(CO)4(OH2), in the gas", "Ions by the loss of CO from Ru(CO)4L (L neutral), in the gas", "Ions by the loss of OH2 from M(CO)4(OH2), in the gas", "Ions by the loss of L from Ru(CO)4L (L neutral), in the gas"], "method": {"program": "PySCF 2.15.1, with density fitting. Our own code converges most of its orbitals, by direct minimisation, moves the atoms, and does some of its sums in a faster order.", "structures": "Relaxed in ωB97X-D3(BJ) and def2-TZVP (def2-SVP on C and H past 12 atoms), with core potentials beyond Kr, and with diffuse s and p functions for an anion. Differences of its forces gave the harmonic vibrations. Hirshfeld's charges and spins rest on spherical, spin-restricted Hartree–Fock atoms in their ground configurations, with fractional fillings.", "search": "A neutral's shapes, conformers and spins were searched with the learned potential OrbMol-v2, and then with DFT. Each ion was relaxed in its likely spins, first in def2-SVP, from the neutral's structure, from forms that the potential proposed and, with up to 8 atoms, from stretched and bent ones. It's the lowest form that any start reached, even if its bonds changed. Other isomers weren't searched for, and may lie lower.", "energies": "Differences of single points on those structures, with all electrons and scalar relativity (X2C), in x2c-TZVPPall with diffuse s, p and d functions (on H, x2c-TZVPall with a diffuse s). Each electronic state is the lowest found in ωB97X-D3(BJ), and the other methods start from it. Open shells are unrestricted, and so is a singlet where that was found to lower it. The main method is ωB97M-V, whose VV10 term is added after convergence, and B2GP-PLYP is a double hybrid. Each species has the spin that is lowest in ωB97M-V, unless all three other functionals put another lower. PBE0, and r²SCAN more so, tend to spread a hole or an extra electron too widely, which makes such ions too stable. An anion counts only if it holds its electron, in ωB97M-V and at its own structure, since the energy of one that doesn't depends on the basis.", "shared_terms": "Every method's value includes the same spin–orbit shift, from two-component X2C with Boettger's screening, in a split-valence basis, with 30% exact and 70% non-collinear Slater exchange, whose spin part is scaled where a transition metal's spin would otherwise change. In tests that scaling itself lowered a state by up to 0.14 eV (2% of an ionisation energy), and which states had it isn't recorded. The shift can also miss much of a degenerate level's lowering, which matters most in small radicals of heavy metals. Adiabatic values and thresholds are for 0 K, with the same unscaled zero-point energies. Vertical ones have none. An affinity is positive where the anion lies below the neutral.", "neutrals_whose_search_was_refined_in_PBE0-D3(BJ)_in_dft": ["Ru(CO)4(OH2)", "Ru(CO)3(OH2)", "CO", "Ru(CO)4", "H2O"]}, "checks_against_measurements": ["On 24 measured vertical ionisation energies of transition metals' compounds (d⁰ and d¹⁰ halides and oxides, metallocenes and two carbonyls), ωB97M-V is off by a mean of 0.22 eV (2.3%), which passes the limit of 5% that was set beforehand, as do its trends. It had no case like this one, so this counts as unchecked.", "On 23 measured adiabatic ionisation energies of transition metals' compounds (small oxides, carbonyls, Cp compounds and three monofluorides), ωB97M-V is off by a mean of 0.22 eV (2.9%), which passes the limit of 5% that was set beforehand, as do its trends. It had no case like this one, so this counts as unchecked.", "On 36 measured adiabatic electron affinities of transition metals' compounds (mostly oxides and carbonyls, with only two halides), ωB97M-V is off by a mean of 0.20 eV (9.8%), which passes the limit of 12% that was set beforehand, as do its trends. It had no case like this one, so this counts as unchecked.", "On 14 measured vertical detachment energies (two thirds of them of metal halides' closed-shell anions), ωB97M-V is off by a mean of 0.13 eV (2.7%), but that is too few to judge. It gave no value for 1 more. Its mean signed error is -2.0%, and its largest is 0.22 eV. Its differences between related molecules are 17% off, and 5 of the 5 that are clearly not zero have the right sign. The other methods' mean errors are PBE0-D3(BJ) 11.1% on 14, r²SCAN-D4 15.0% on 14, B2GP-PLYP-D3(BJ) 5.4% on 14, CCSD(T) 1.2% on 14.", "On 16 measured thresholds of dissociative ionisation (of halomethanes, three hydrides and three carbonyls), ωB97M-V is off by a mean of 0.25 eV (2.1%), which passes the limit of 3% that was set beforehand, as do its trends. It had no case like this one, so this counts as unchecked.", "Vertical affinities and the other thresholds have no check of their own."], "check_of_the_search": "120 of these molecules, of up to 25 atoms, were drawn at random and calculated again from other starts, with twice the search. Of 63 main-group ones, 59 kept their ionisation energies and adiabatic affinity within 0.05 eV (about 0.5% of an ionisation energy), and in 1 a value changed by over 0.2 eV or only one search found the ion. Of 57 with a transition metal, 54 kept their ionisation energies and adiabatic affinity within 0.05 eV (about 0.5% of an ionisation energy), and in none a value changed by over 0.2 eV or only one search found the ion.", "check_in_a_second_code": "Psi4 1.11 repeated ωB97M-V's single points for 56 small molecules drawn at random, from its own first guess and with no search for the electronic state. Of 99 adiabatic ionisation energies and affinities, 88 agree within 0.02 eV (about 0.2% of an ionisation energy, or 1% of an affinity), and 9 differ by over 0.1 eV. In 8 of those Psi4's total energies are the higher, as they would be if it stopped in a higher state. The median difference is 0.3 meV. ", "doubts": ["Some of these results are doubtful; see the notes after them."], "ionisation": {"vertical_ionisation_energy": {"eV": {"ωB97M-V": 7.81, "PBE0-D3(BJ)": 7.94, "r²SCAN-D4": 8.01, "B2GP-PLYP-D3(BJ)": 8.17}, "agreement": "They agree on its sign, and span 0.36 eV (5% of ωB97M-V's).", "of_which_eV": {"spin–orbit": -0.01}}, "adiabatic_ionisation_energy": {"eV": {"ωB97M-V": 6.73, "PBE0-D3(BJ)": 6.93, "r²SCAN-D4": 7.11, "B2GP-PLYP-D3(BJ)": 7.17}, "agreement": "They agree on its sign, and span 0.44 eV (7% of ωB97M-V's).", "of_which_eV": {"zero-point": 0.0, "spin–orbit": 0.0}}, "the_ion's_relaxation_from_the_neutral's_structure_in_ωB97M-V_eV": -1.09, "the_orbital_that_is_emptied_in_ωB97M-V": {"percent_on": {"Ru 4d": 50, "C 2p": 21, "O 2p": 15, "C 2s": 10, "beyond the free atoms' filled and partly filled shells": 5}, "rms_radius_Å": 1.7, "without_that_electron_it_is_a": "doublet"}}, "attachment": {"vertical_electron_affinity": {"eV": {"ωB97M-V": 0.58, "PBE0-D3(BJ)": 0.91, "r²SCAN-D4": 1.03, "B2GP-PLYP-D3(BJ)": 0.84}, "agreement": "They agree on its sign, and span 0.45 eV (78% of ωB97M-V's).", "of_which_eV": {"spin–orbit": 0.0}}, "adiabatic_electron_affinity": {"the_ion_is": "loosely held pieces", "eV": {"ωB97M-V": 1.69, "PBE0-D3(BJ)": 1.94, "r²SCAN-D4": 2.04, "B2GP-PLYP-D3(BJ)": 2.0}, "agreement": "They agree on its sign, and span 0.35 eV (21% of ωB97M-V's).", "of_which_eV": {"zero-point": 0.1, "spin–orbit": 0.0}}, "anion's_vertical_detachment_energy": {"the_ion_is": "loosely held pieces", "eV": {"ωB97M-V": 3.03, "PBE0-D3(BJ)": 3.2, "r²SCAN-D4": 3.26, "B2GP-PLYP-D3(BJ)": 3.34}, "agreement": "They agree on its sign, and span 0.31 eV (10% of ωB97M-V's).", "of_which_eV": {"spin–orbit": -0.01}}, "the_ion's_relaxation_from_the_neutral's_structure_in_ωB97M-V_eV": -1.01, "the_extra_electron's_orbital_in_the_relaxed_anion_in_ωB97M-V": {"percent_on": {"Ru 4d": 34, "C 2p": 28, "O 2p": 15, "C 2s": 10, "beyond the free atoms' filled and partly filled shells": 7}, "rms_radius_Å": 1.9, "without_that_electron_it_is_a": "singlet"}, "notes": ["Ru(CO)4(OH2)⁻ has 1 stretched or broken Ru–O bond (3.48 Å). Without the long bond, its pieces are C4O4Ru (Hirshfeld charge -0.94) and OH2 (Hirshfeld charge -0.06).", "A spectrum is unlikely to show the adiabatic value, since that form is so unlike the neutral, and a barrier may lie between them."]}, "breaking": {"a_threshold_is": "The least energy that an electron has to bring, for two parts at rest in their lowest forms. An ion can appear later than that, since no barrier or rate of breaking is calculated, and attachment happens only at the molecule's resonances, which aren't calculated either. A negative threshold means that the step gives out energy. To break a bond into neutrals or an ion pair, an electron usually has to excite the molecule first, which can take several eV more than the energy given. Only the breaks that are listed were calculated, and another, such as one within a ligand or the loss of H2 or HX, may need less.", "breaks": [{"parts": [{"species": "Ru(CO)3(OH2)", "name": "aquatricarbonylruthenium", "spins": {"Ru(CO)3(OH2)": "singlet", "Ru(CO)3(OH2)⁺": "doublet", "Ru(CO)3(OH2)⁻": "doublet"}, "in_ωB97M-V_eV": {"adiabatic ionisation energy": 6.59, "adiabatic electron affinity, to Ru(CO)3(OH2)⁻ (as loosely held pieces)": 1.05}, "notes": ["Ru(CO)3(OH2)⁻ has 1 stretched or broken Ru–O bond (3.59 Å). Without the long bond, its pieces are C3O3Ru (Hirshfeld charge -0.91) and OH2 (Hirshfeld charge -0.09)."]}, {"species": "CO", "name": "carbon monoxide", "spins": {"CO": "singlet", "CO⁺": "doublet"}, "in_ωB97M-V_eV": {"adiabatic ionisation energy": 14.21}, "notes": ["No form of CO⁻ was found that holds its electron and lies less than 1 eV above CO, in ωB97X-D3(BJ) and without zero-point energy."]}], "thresholds": [{"bond dissociation energy at 0 K": "Ru(CO)4(OH2) → Ru(CO)3(OH2) + CO", "eV": {"ωB97M-V": 1.02, "PBE0-D3(BJ)": 1.16, "r²SCAN-D4": 1.24, "B2GP-PLYP-D3(BJ)": 1.05}, "agreement": "They agree on its sign, and span 0.22 eV (22% of ωB97M-V's).", "of_which_eV": {"zero-point": -0.07, "spin–orbit": 0.0}}, {"dissociative ionisation": "e⁻ + Ru(CO)4(OH2) → Ru(CO)3(OH2)⁺ + CO + 2 e⁻", "eV": {"ωB97M-V": 7.6, "PBE0-D3(BJ)": 8.04, "r²SCAN-D4": 8.35, "B2GP-PLYP-D3(BJ)": 8.3}, "agreement": "They agree on its sign, and span 0.75 eV (10% of ωB97M-V's).", "of_which_eV": {"zero-point": -0.08, "spin–orbit": 0.0}, "dissociation_energy_of_Ru(CO)4(OH2)⁺_into_these_in_ωB97M-V_eV": 0.88}, {"dissociative ionisation": "e⁻ + Ru(CO)4(OH2) → Ru(CO)3(OH2) + CO⁺ + 2 e⁻", "eV": {"ωB97M-V": 15.23, "PBE0-D3(BJ)": 15.14, "r²SCAN-D4": 15.07, "B2GP-PLYP-D3(BJ)": 15.07}, "agreement": "They agree on its sign, and span 0.16 eV (1% of ωB97M-V's).", "of_which_eV": {"zero-point": -0.07, "spin–orbit": 0.0}, "dissociation_energy_of_Ru(CO)4(OH2)⁺_into_these_in_ωB97M-V_eV": 8.5}, {"dissociative attachment": "e⁻ + Ru(CO)4(OH2) → Ru(CO)3(OH2)⁻ (as loosely held pieces) + CO", "eV": {"ωB97M-V": -0.03, "PBE0-D3(BJ)": -0.11, "r²SCAN-D4": -0.14, "B2GP-PLYP-D3(BJ)": -0.27}, "agreement": "They leave its sign open, as one is within 0.05 eV of zero, and span 0.24 eV.", "of_which_eV": {"zero-point": -0.16, "spin–orbit": 0.0}, "dissociation_energy_of_Ru(CO)4(OH2)⁻_into_these_in_ωB97M-V_eV": 1.66}, {"ion pair": "e⁻ + Ru(CO)4(OH2) → Ru(CO)3(OH2)⁻ (as loosely held pieces) + CO⁺ + e⁻", "eV": {"ωB97M-V": 14.18, "PBE0-D3(BJ)": 13.87, "r²SCAN-D4": 13.69, "B2GP-PLYP-D3(BJ)": 13.75}, "agreement": "They agree on its sign, and span 0.49 eV (3% of ωB97M-V's).", "of_which_eV": {"zero-point": -0.15, "spin–orbit": 0.0}}]}, {"parts": [{"species": "Ru(CO)4", "name": "tetracarbonylruthenium", "spins": {"Ru(CO)4": "singlet", "Ru(CO)4⁺": "doublet", "Ru(CO)4⁻": "doublet"}, "in_ωB97M-V_eV": {"adiabatic ionisation energy": 7.14, "adiabatic electron affinity": 1.7}}, {"species": "H2O", "name": "water", "spins": {"H2O": "singlet", "H2O⁺": "doublet"}, "in_ωB97M-V_eV": {"adiabatic ionisation energy": 12.48}, "notes": ["No form of H2O⁻ was found that holds its electron and lies less than 1 eV above H2O, in ωB97X-D3(BJ) and without zero-point energy."]}], "thresholds": [{"bond dissociation energy at 0 K": "Ru(CO)4(OH2) → Ru(CO)4 + H2O", "eV": {"ωB97M-V": 0.32, "PBE0-D3(BJ)": 0.27, "r²SCAN-D4": 0.37, "B2GP-PLYP-D3(BJ)": 0.27}, "agreement": "They agree on its sign, and span 0.10 eV (31% of ωB97M-V's).", "of_which_eV": {"zero-point": -0.1, "spin–orbit": 0.0}}, {"dissociative ionisation": "e⁻ + Ru(CO)4(OH2) → Ru(CO)4⁺ + H2O + 2 e⁻", "eV": {"ωB97M-V": 7.46, "PBE0-D3(BJ)": 7.75, "r²SCAN-D4": 8.08, "B2GP-PLYP-D3(BJ)": 8.05}, "agreement": "They agree on its sign, and span 0.62 eV (8% of ωB97M-V's).", "of_which_eV": {"zero-point": -0.09, "spin–orbit": 0.0}, "dissociation_energy_of_Ru(CO)4(OH2)⁺_into_these_in_ωB97M-V_eV": 0.73}, {"dissociative ionisation": "e⁻ + Ru(CO)4(OH2) → Ru(CO)4 + H2O⁺ + 2 e⁻", "eV": {"ωB97M-V": 12.8, "PBE0-D3(BJ)": 12.68, "r²SCAN-D4": 12.73, "B2GP-PLYP-D3(BJ)": 12.74}, "agreement": "They agree on its sign, and span 0.12 eV (1% of ωB97M-V's).", "of_which_eV": {"zero-point": -0.18, "spin–orbit": 0.0}, "dissociation_energy_of_Ru(CO)4(OH2)⁺_into_these_in_ωB97M-V_eV": 6.07}, {"dissociative attachment": "e⁻ + Ru(CO)4(OH2) → Ru(CO)4⁻ + H2O", "eV": {"ωB97M-V": -1.38, "PBE0-D3(BJ)": -1.65, "r²SCAN-D4": -1.75, "B2GP-PLYP-D3(BJ)": -1.7}, "agreement": "They agree on its sign, and span 0.37 eV (27% of ωB97M-V's).", "of_which_eV": {"zero-point": -0.14, "spin–orbit": 0.0}, "dissociation_energy_of_Ru(CO)4(OH2)⁻_into_these_in_ωB97M-V_eV": 0.32}, {"ion pair": "e⁻ + Ru(CO)4(OH2) → Ru(CO)4⁻ + H2O⁺ + e⁻", "eV": {"ωB97M-V": 11.1, "PBE0-D3(BJ)": 10.75, "r²SCAN-D4": 10.61, "B2GP-PLYP-D3(BJ)": 10.78}, "agreement": "They agree on its sign, and span 0.49 eV (4% of ωB97M-V's).", "of_which_eV": {"zero-point": -0.22, "spin–orbit": 0.0}}]}], "notes": ["In ωB97M-V the lowest dissociative ionisation here is e⁻ + Ru(CO)4(OH2) → Ru(CO)4⁺ + H2O + 2 e⁻, at 7.46 eV. It's the lowest in the other methods too.", "In ωB97M-V the lowest dissociative attachment here is e⁻ + Ru(CO)4(OH2) → Ru(CO)4⁻ + H2O, at -1.38 eV. It's the lowest in the other methods too."]}, "structures": [{"species": "Ru(CO)4(OH2)", "spin": "singlet", "in_ωB97X-D3(BJ)": {"parts": [{"part": "Ru", "count": 1, "Hirshfeld_charge_e": 0.19}, {"part": "CO", "count": 2, "distances_Å": {"Ru–C": 1.953}, "Hirshfeld_charge_e": -0.11}, {"part": "CO", "count": 1, "distances_Å": {"Ru–C": 1.849}, "Hirshfeld_charge_e": -0.05}, {"part": "CO", "count": 1, "distances_Å": {"Ru–C": 1.944}, "Hirshfeld_charge_e": -0.14}, {"part": "OH2", "count": 1, "distances_Å": {"Ru–O": 2.251}, "Hirshfeld_charge_e": 0.22}], "angles_degrees": {"C–Ru–C": [90, 91, 116, 122], "C–Ru–O": [90, 180]}, "zero_point_energy_eV": 1.586, "atoms_Å": "Ru 0.000 0.000 0.000; C 0.475 -1.650 -0.932; O 0.785 -2.621 -1.444; C -1.253 -0.183 1.487; O -1.950 -0.299 2.383; C 1.430 -0.212 1.152; O 2.313 -0.338 1.864; C 0.703 1.728 -0.548; O 1.145 2.739 -0.848; O -1.736 0.275 -1.406; H -2.229 1.071 -1.182; H -1.424 0.388 -2.310"}}, {"species": "Ru(CO)4(OH2)⁺", "spin": "doublet", "⟨S²⟩_in_ωB97M-V": 0.75, "spins_relaxed": ["doublet", "quartet"], "starts_relaxed": {"by the learned potential": 28, "by DFT": 4}, "in_ωB97X-D3(BJ)": {"parts": [{"part": "Ru", "count": 1, "Hirshfeld_charge_e": 0.35, "Hirshfeld_spin": 0.69}, {"part": "CO", "count": 3, "distances_Å": {"Ru–C": 1.988}, "Hirshfeld_charge_e": 0.1, "Hirshfeld_spin": 0.07}, {"part": "CO", "count": 1, "distances_Å": {"Ru–C": 1.897}, "Hirshfeld_charge_e": 0.07, "Hirshfeld_spin": 0.07}, {"part": "OH2", "count": 1, "distances_Å": {"Ru–O": 2.216}, "Hirshfeld_charge_e": 0.27, "Hirshfeld_spin": 0.02}], "angles_degrees": {"C–Ru–C": [89, 90, 95, 170], "C–Ru–O": [88, 91, 97, 168]}, "zero_point_energy_eV": 1.585, "atoms_Å": "Ru 0.000 0.000 0.000; C 0.141 -0.139 1.978; O 0.229 -0.207 3.097; C 1.552 -1.080 -0.158; O 2.490 -1.700 -0.252; C 0.981 1.735 -0.131; O 1.620 2.658 -0.212; C -0.301 -0.174 -1.966; O -0.466 -0.259 -3.074; O -2.032 0.870 0.154; H -2.806 0.319 0.316; H -2.206 1.741 0.527"}}, {"species": "Ru(CO)4(OH2)⁻", "spin": "doublet", "⟨S²⟩_in_ωB97M-V": 0.75, "starts_relaxed": {"by the learned potential": 19, "by DFT": 2}, "in_ωB97X-D3(BJ)": {"parts": [{"part": "Ru", "count": 1, "Hirshfeld_charge_e": 0.08, "Hirshfeld_spin": 0.5}, {"part": "CO", "count": 3, "distances_Å": {"Ru–C": 1.918}, "Hirshfeld_charge_e": -0.27, "Hirshfeld_spin": 0.12}, {"part": "CO", "count": 1, "distances_Å": {"Ru–C": 1.86}, "Hirshfeld_charge_e": -0.21, "Hirshfeld_spin": 0.06}, {"part": "OH2", "count": 1, "distances_Å": {"Ru–O": 3.482}, "Hirshfeld_charge_e": -0.06, "Hirshfeld_spin": 0.09}], "angles_degrees": {"C–Ru–C": [96, 97, 117, 119, 120], "C–Ru–O": [76, 87, 88, 172]}, "zero_point_energy_eV": 1.483, "atoms_Å": "Ru 0.000 0.000 0.000; C 0.240 -1.522 -1.143; O 0.445 -2.461 -1.787; C -1.318 -0.136 1.388; O -2.055 -0.236 2.273; C 1.491 -0.303 1.070; O 2.416 -0.494 1.735; C 0.533 1.740 -0.613; O 0.920 2.780 -0.937; O -2.560 0.986 -2.145; H -2.470 1.149 -1.196; H -1.724 0.540 -2.339"}}], "notes_on_the_results": {"doubts": ["ωB97M-V lies 0.44 eV outside the other functionals' range for e⁻ + Ru(CO)4(OH2) → Ru(CO)3(OH2)⁺ + CO + 2 e⁻ (and over 0.3 eV for 2 more thresholds), so the main value is unsure. In smaller compounds of transition metals where it did so, CCSD(T) usually lay towards the others."]}, "run_times": ["ωB97X-D3(BJ) relaxations of a neutral species, with its vibrations, and its single points in four functionals and with spin–orbit coupling, and its ions at that structure, its Hartree–Fock orbitals and its dipole in small fields, in PySCF, 3 runs (9 to 12 atoms): 957 to 2,109 s each on 8 vCPUs (AMD EPYC).", "search over the ions' shapes, conformers and spins, with the learned potential OrbMol-v2, 4 runs (3 to 12 atoms): 15 to 78 s each on 4 vCPUs (AMD EPYC, Intel Xeon).", "ωB97X-D3(BJ) relaxations of a cation, with its vibrations, and its single points in four functionals and with spin–orbit coupling, in PySCF, 3 runs (9 to 12 atoms): 991 to 2,229 s each on 8 vCPUs (AMD EPYC, Intel Xeon).", "ωB97X-D3(BJ) relaxations of an anion, with its vibrations, and its single points in four functionals and with spin–orbit coupling, in PySCF, 3 runs (9 to 12 atoms): 1,226 to 2,840 s each on 8 vCPUs (AMD EPYC, Intel Xeon).", "ωB97X-D3(BJ) relaxations of a neutral species, with its vibrations, and its single points in four functionals and with spin–orbit coupling, and its ions at that structure, its Hartree–Fock orbitals and its dipole in small fields, in PySCF, 2 runs (2 to 3 atoms): 21 to 22 s each on 4 vCPUs (AMD EPYC).", "ωB97X-D3(BJ) relaxations of a cation, with its vibrations, and its single points in four functionals and with spin–orbit coupling, in PySCF, 2 runs (2 to 3 atoms): 21 to 26 s each on 4 vCPUs (AMD EPYC).", "ωB97X-D3(BJ) relaxations of an anion, in PySCF, 2 runs (2 to 3 atoms): 13 to 14 s each on 4 vCPUs (AMD EPYC)."]}